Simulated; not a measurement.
{"formula": "C12H11NO3S2", "space_group": "P2_1", "property": "relaxed structure and formation energy", "method": {"name": "r²SCAN+rVV10", "program": "dft", "known_error": "On molecular and organic crystals with hydrogen in our tests, none with a Hubbard U, it put 14 formation energies 0.1 eV per atom below their measured enthalpies, and made volumes 5% too small, on average. Its competing phases and elements may have used any of our builds. Put on one zero, their energies agreed within 0.13 meV per atom in nine of ten, but about one magnetic run in fifty ended in another state."}, "notes": ["The hull is built from a list of measured and predicted phases of these elements, in the same method. Most of those were relaxed by a learned potential and then loosely by DFT, which in a few left the potential's cell as it was.", "The formation energy leaves out zero-point energy, which matters with so much hydrogen.", "The cohesive energy is relative to free atoms, and not to free molecules.", "An organic compound can lie far above the hull and still keep, since its bonds change only over high barriers.", "The groups are judged by their atoms' distances, and leave out bonds to metals.", "A label such as C1 counts that element's sites, in the structure's order.", "The formation energy is relative to graphite, H₂ molecules, O₂ molecules, N₂ molecules and orthorhombic S₈.", "Our list of phases has no other structure of this formula, so none was compared.", "In a crystal of molecules, the gap in r²SCAN+rVV10 was typically 35 to 45% narrower than by G₀W₀ in our tests."], "structure": {"cell": {"a": 7.045, "b": 12.102, "c": 7.546, "beta": 99.63}, "sites": [["C", "2a", 0.0043, 0, 0.2319], ["C", "2a", 0.0601, 0.247, 0.2337], ["C", "2a", 0.0835, 0.0229, 0.7329], ["C", "2a", 0.1005, 0.584, 0.8628], ["C", "2a", 0.0914, 0.4034, 0.7371], ["C", "2a", 0.1267, 0.5093, 0.3203], ["C", "2a", 0.2565, 0.5775, 0.416], ["C", "2a", 0.2947, 0.5744, 0.9291], ["C", "2a", 0.2881, 0.3904, 0.801], ["C", "2a", 0.3875, 0.4769, 0.8973], ["C", "2a", 0.3889, 0.2848, 0.7716], ["C", "2a", 0.4098, 0.4013, 0.3309], ["H", "2a", 0.0123, 0.337, 0.6614], ["H", "2a", 0.1237, 0.0293, 0.8789], ["H", "2a", 0.1282, 0.0974, 0.6708], ["H", "2a", 0.1567, 0.0105, 0.2816], ["H", "2a", 0.1603, 0.9517, 0.6896], ["H", "2a", 0.2291, 0.6561, 0.4742], ["H", "2a", 0.3705, 0.6422, 1.0029], ["H", "2a", 0.3566, 0.2221, 0.8669], ["H", "2a", 0.3422, 0.253, 0.6361], ["H", "2a", 0.4551, 0.796, 0.2073], ["H", "2a", 0.46, 0.9677, 0.0512], ["O", "2a", -0.0098, 0.1824, 0.0962], ["O", "2a", 0.0701, 0.2318, 0.3912], ["O", "2a", 0.1179, 0.3411, 0.1544], ["N", "2a", 0.2164, 0.4134, 0.277], ["S", "2a", 0.4588, 0.7934, 0.7102], ["S", "2a", 0.4849, 0.5209, 0.4491]], "relaxed_in": "r²SCAN+rVV10", "before_relaxation": {"source": "a measured one from the Crystallography Open Database", "space_group": "P2_1", "cell": {"a": 7.173, "b": 12.267, "c": 7.868, "beta": 100.75}, "sites": [["C", "2a", 0.0026, 0, 0.2355], ["C", "2a", 0.0705, 0.246, 0.2455], ["C", "2a", 0.0809, 0.0166, 0.747], ["C", "2a", 0.0951, 0.5845, 0.854], ["C", "2a", 0.097, 0.4065, 0.745], ["C", "2a", 0.1247, 0.5053, 0.3138], ["C", "2a", 0.2492, 0.5734, 0.4058], ["C", "2a", 0.2816, 0.5771, 0.9172], ["C", "2a", 0.2838, 0.3966, 0.8086], ["C", "2a", 0.3795, 0.4828, 0.895], ["C", "2a", 0.3887, 0.2939, 0.788], ["C", "2a", 0.4086, 0.4025, 0.3385], ["H", "2a", 0.0329, 0.3479, 0.6857], ["H", "2a", 0.11, 0.0078, 0.8703], ["H", "2a", 0.1209, 0.0876, 0.7169], ["H", "2a", 0.1315, 0.0056, 0.2814], ["H", "2a", 0.1463, 0.9619, 0.6934], ["H", "2a", 0.2168, 0.6418, 0.4422], ["H", "2a", 0.3455, 0.6358, 0.9764], ["H", "2a", 0.3543, 0.2389, 0.8634], ["H", "2a", 0.3566, 0.2694, 0.6703], ["H", "2a", 0.4772, 0.8072, 0.1828], ["H", "2a", 0.4909, 0.9778, 0.0617], ["O", "2a", 0.0015, 0.1813, 0.11], ["O", "2a", 0.0694, 0.2357, 0.3892], ["O", "2a", 0.1286, 0.3353, 0.1617], ["N", "2a", 0.2228, 0.411, 0.2822], ["S", "2a", 0.4547, 0.7982, 0.6877], ["S", "2a", 0.4754, 0.5218, 0.4502]]}}, "values": {"formation_energy_eV_per_atom": -0.136, "energy_above_hull_meV_per_atom": 282, "cohesive_energy_eV_per_atom": 4.88, "band_gap_eV": 3.26, "gap_is_direct": true, "least_direct_gap_eV": 3.26, "density_g_per_cm3": 1.47, "volume_Å3_per_atom": 10.94, "magnetic_order": "none", "covalent_groups_of_non_metals_per_formula_unit": {"C12H11NO3S2": 1}, "dimensions_of_bonding": 0, "is_polar": true, "nearest_neighbours_Å": {"C–H": 1.08, "C–O": 1.19, "C–C": 1.35, "C–N": 1.36, "O–N": 1.37, "C–S": 1.66}, "neighbours": {"C1, C5, C8 and C10": "1 H at 1.08 to 1.09 Å and 2 C at 1.38 to 1.40 Å (C–C–C 118 to 121°)", "C2": "3 O (1 at 1.19, 1 at 1.33 and 1 at 1.38 Å)", "C3 and C11": "3 H at 1.09 to 1.10 Å and 1 C at 1.48 to 1.50 Å", "C4": "2 C at 1.38 Å and 1 O at 1.41 Å", "C6": "2 C at 1.35 and 1.48 Å and 1 N at 1.39 Å", "C7": "1 H at 1.08 Å, 1 C at 1.35 Å and 1 S at 1.73 Å (C–C–S 112°)", "C9": "3 C (1 at 1.39, 1 at 1.40 and 1 at 1.50 Å)", "C12": "1 N at 1.36 Å and 2 S at 1.66 and 1.74 Å", "H1, H2, H3, H4, H5, H6, H7, H8, H9, H10 and H11": "1 C at 1.08 to 1.10 Å", "O1": "2 C at 1.33 and 1.41 Å (117° apart)", "O2": "1 C at 1.19 Å", "O3": "1 N at 1.37 Å and 1 C at 1.38 Å (N–O–C 113°)", "N": "2 C at 1.36 and 1.39 Å and 1 O at 1.37 Å", "S1": "1 C at 1.66 Å", "S2": "2 C at 1.73 and 1.74 Å (93° apart)"}, "lowest_mixture_of_other_formulas": [{"formula": "C", "share_of_atoms": 0.405}, {"formula": "H2O", "space_group": "R-3", "share_of_atoms": 0.31, "formation_energy_eV_per_atom": -1.067, "structure_is_from": "the Materials Project"}, {"formula": "(NH4)2S5", "space_group": "P2_1/c", "share_of_atoms": 0.194, "formation_energy_eV_per_atom": -0.3, "structure_is_from": "the Materials Project"}, {"formula": "(NH4)2S", "space_group": "Fm-3m", "share_of_atoms": 0.047, "formation_energy_eV_per_atom": -0.377, "structure_is_from": "OQMD"}, {"formula": "CH4", "space_group": "I-43m", "share_of_atoms": 0.043, "formation_energy_eV_per_atom": -0.258, "structure_is_from": "the Materials Project"}], "energy_above_that_mixture_meV_per_atom": 282}, "measured": ["Measured at an unlisted temperature: a = 7.173 Å, b = 12.267 Å, c = 7.868 Å and β = 100.75° (Hartung et al., Acta Crystallographica E, 2005; COD 2205058). The relaxed volume is 6.7% smaller. In the measured cell, the relaxed fractional coordinates put every atom but H within 0.19 Å of its measured place, and every H within 0.40 Å. A measured place of H is often rough, above all where it was found with X-rays, which hardly see H and put it too near the atom that it is bonded to. One C atom's nearest N in the measured crystal lies at 1.33 Å, and in the relaxed one those two lie 1.36 Å apart. Either the calculation or the measurement may be at fault, since published coordinates are often much less sure than the cell."], "notes_on_the_results": {"notes": ["DFT reaches this structure both by itself and after a learned potential has taken the relaxation's first steps. No distortion of lower symmetry was looked for, except any that an order of spins or orbitals brings, so the crystal may be unstable against one.", "Its volume ends 7% smaller than in the measured structure from which it began. The calculation leaves out thermal and zero-point expansion.", "The strongest bonds, judged by their lengths, form separate C₁₂H₁₁O₃NS₂ groups, and the shortest contact between those is H–H at 2.23 Å. Between atoms other than H it is C–O at 3.16 Å.", "No moments survive from a start with parallel spins.", "The band gap is direct, at the zone-boundary point k = (0.5, 0, −0.5). The conduction bands are as low at a point near k = (0.5, 0.33, −0.5), to within 0.01 eV. Here k is in the reciprocal axes of the conventional cell."]}, "run_times": {"relaxation_and_ground_state": ["The learned potential PET-MAD, first guess at the structure, which DFT may not use (58 atoms): 30 s on 4 vCPUs (Intel Xeon).", "r²SCAN+rVV10 single point, 2 runs (58 atoms, spin-polarised): 32 s (16 k-points) and 43 s (20 k-points) on 16 vCPUs (Intel Xeon).", "r²SCAN+rVV10 relaxation, 4 runs (58 atoms): from 24 s (60 k-points, 2 steps) to 80 s (12 k-points, 13 steps) on 16 vCPUs, summing to 3.5 min.", "r²SCAN+rVV10 single point with band energies, 2 runs (58 atoms, 20 k-points): 25 s (bands at 70 k-points) and 36 s (bands at 32 k-points) on 16 vCPUs.", "Together these used 94 vCPU-minutes."]}}